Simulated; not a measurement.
{"formula": "CoS2", "space_group": "Pa-3", "property": "relaxed structure and ground state", "method": {"name": "optB88-vdW", "program": "VASP 6.6.1", "in_general": "The crystal is relaxed with density functional theory in VASP, a plane-wave PAW code, using optB88-vdW, a nonlocal van der Waals functional, with spin. DFT starts from a learned potential's guess (PET-MAD or PET-OMat) where that lies near the starting structure, and from the starting structure too where the guess goes far. A few collinear magnetic orders are tried wherever a moment survives, and the relaxation keeps the starting symmetry unless such an order lowers it. All this is at 0 K, for perfectly ordered crystals, without zero-point energy, spin–orbit coupling or a Hubbard U. VASP gives the energies, forces and stresses, and our own optimiser moves the atoms and the cell, with the stress corrected for the finite cutoff.", "caveats": ["This functional's exchange is a GGA's, which makes a magnetic insulator's gap far too narrow, or closes it. In our test rev-vdW-DF2 gave NiCl₂ 1.0 eV, where HSE06 gave 4.2.", "The ground state's runs didn't search the filling of the open d or f shell, so a state of lower energy, perhaps with a gap, may have been missed."]}, "notes": ["This functional's exchange is a GGA's, which makes a magnetic insulator's gap far too narrow, or closes it. In our test rev-vdW-DF2 gave NiCl₂ 1.0 eV, where HSE06 gave 4.2."], "values": {"volume_Å3_per_atom": 14.12, "density_g_per_cm3": 4.82, "formation_energy_eV_per_atom": -0.46, "band_gap_eV": 0.0, "magnetic_order": "ferromagnetic", "net_spin_moment_μB_per_formula_unit": 1.0, "largest_atomic_spin_moment_μB": 0.91}, "structure": {"cell": {"a": 5.534}, "sites": [["Co", "4a", 0, 0, 0], ["S", "8c", 0.3871, 0.3871, 0.3871]], "relaxed_in": "optB88-vdW", "starting_structure": "a measured one from the Crystallography Open Database", "before_relaxation": {"space_group": "Pa-3", "cell": {"a": 5.538}, "sites": [["Co", "4a", 0, 0, 0], ["S", "8c", 0.3899, 0.3899, 0.3899]]}}, "measured": ["Measured at an unlisted temperature: a = 5.538 Å (Nowack et al., Acta Crystallographica B, 1991; COD 9007682). The relaxed volume is 0.2% smaller. In the measured cell, the relaxed fractional coordinates put every atom within 0.03 Å of its measured place."], "notes_on_the_results": {"notes": ["Relaxed CoS₂: space group Pa-3, 12 atoms in the primitive cell, 14.12 Å³ per atom, 4.82 g/cm³", "Neighbours: Co has 6 S at 2.32 Å [CoS₆ octahedron, angles 86 to 94°]. S has 1 S at 2.16 Å and 3 Co at 2.32 Å. The shortest Co–Co distance is 3.91 Å.", "Formation energy: −0.460 eV per atom, from ferromagnetic hcp Co (space group P6_3/mmc) and orthorhombic S₈ (space group Fddd).", "Magnetism: ferromagnetic, with a net moment of 1.00 μB per formula unit (μ₀M = 0.275 T). The moments within atomic spheres, whose radii are about 0.4 of each atom's shortest bond and so grow with it, are Co 0.91, S 0.03 μB.", "This is the lowest state found from 13 collinear starts. On the structure relaxed from parallel spins, rougher runs with fewer k-points give the states these energies in meV per Co, by the share of Co–Co pairs that are opposed: parallel, 0; 1/3 at 3.91 Å and 1/3 at 5.53 Å, +29; 1/4 at 3.91 Å and half at 5.53 Å, +30; half at 3.91 Å and 2/3 at 5.53 Å (0.7 μB on Co), +49. With each relaxed and with the full k-points, the best other state of short period (2/3 at 3.91 Å and none at 5.53 Å) lies 48 meV per Co higher. An order that turns over less often, as with two layers up and two down, or unevenly, as with one spin in four, lies closer to parallel spins, at +29 meV per Co with the full k-points, but isn't counted as the best other state. The list leaves out further states, from +54 up.", "The Co ions lie on a symmetry axis with their d level partly filled, and no run started from a Jahn–Teller distortion that alternates from ion to ion. So optB88-vdW could have missed a gap that needs such a distortion, or an order of the orbitals or charges.", "Band gap (optB88-vdW): none, so it is a metal. The density of states at the Fermi level, averaged over about 0.1 eV, is 0.36 per eV per atom. Its spin polarisation is 97%, in favour of the majority spin. It is on the verge of being a half-metal, and isn't counted as one: the minority spin has a gap of 1.25 eV, with the Fermi level within 0.05 eV of its upper edge."]}, "run_times": {"this_calculation": ["VASP, optB88-vdW single point, 8 runs (12 atoms): from 43 s (32 k-points, spin-polarised, light settings) to 3.8 min (250 k-points, spin-polarised) on 16 vCPUs, summing to 16 min.", "VASP, optB88-vdW single point, 9 runs (spin-polarised): from 2.2 min (24 atoms, 64 k-points, light settings) to 9.4 min (24 atoms, 144 k-points) on 32 vCPUs, summing to 47 min.", "The learned potential PET-OMat, finite-difference Hessian to precondition DFT's relaxation, 4 runs: from 8 s to 10 s (both of those: 12 atoms) on 4 vCPUs (AMD EPYC), summing to 35 s.", "VASP, optB88-vdW relaxation, 3 runs (12 atoms, spin-polarised): from 4.2 min (128 k-points, 3 steps) to 10 min (250 k-points, 3 steps) on 16 vCPUs, summing to 24 min.", "VASP, optB88-vdW relaxation (24 atoms, 64 k-points, spin-polarised, 4 steps): 20 min on 32 vCPUs (AMD EPYC).", "VASP, optB88-vdW single point with band energies (12 atoms, 250 k-points, bands at 78 k-points, spin-polarised): 6.1 min on 16 vCPUs (AMD EPYC).", "Together these used 48 vCPU-hours."]}}